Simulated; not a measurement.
{"formula": "Ba8As4Br3Cl", "space_group": "R-3m", "property": "vacancy", "of": {"defect": "Cl vacancy", "charge": 0}, "method": {"name": "r²SCAN+rVV10 supercell, relaxed in a fixed cell", "program": "dft", "known_error": "In 25 pure metals the vacancy's energy was 0.3 eV from the measured one on average and up to 1.1 eV off, and five vacancies other than O's in compounds with a gap were 0.2 to 1.1 eV too low; no alloy or metallic compound was checked, and of magnetic compounds only two oxides, whose O vacancies were 0.3 and 0.9 eV too high."}, "notes": ["It is in a supercell of 64 atoms that repeats every 13.4 Å.", "In the compound the chemical potential of Cl is at most its element's, and wherever it is lower, the vacancy costs less by as much.", "Only the neutral defect was calculated, though in a crystal with a gap a charged one may cost less.", "The remaining notes are on the crystal's structure and ground state.", "The gap in r²SCAN+rVV10 is typically 20 to 30% too narrow, by our tests."], "values": {"formation_energy_with_its_atom_put_in_its_element_eV": 4.86, "the_same_with_no_atom_moved_eV": 4.88, "element_as": "Cl₂ molecules", "change_of_net_moment_muB": 1.0}, "structure": {"cell": {"a": 9.505, "c": 23.044}, "sites": [["Ba", "6c", 0, 0, 0.2595], ["Ba", "18h", 0.1655, 0.8345, 0.5922], ["As", "3a", 0, 0, 0], ["As", "9e", 0.5, 0, 0], ["Br", "9d", 0.5, 0, 0.5], ["Cl", "3b", 0, 0, 0.5]], "relaxed_in": "r²SCAN+rVV10", "starting_structure": "a calculated one from the Alexandria database"}, "ground_state": {"method": "r²SCAN+rVV10", "program": "dft", "energy_above_hull_meV_per_atom": 2, "magnetic_order": "none"}, "notes_on_the_results": {"notes": ["Relaxing moves the nearest atoms: 6 Ba by 0.03 Å outwards.", "The crystal's gap in r²SCAN+rVV10 is 1.31 eV, and the vacancy leaves 1.0 electrons in it, about 0.8 eV above the valence band.", "A learned potential (PET-OMat) gave DFT its first guess, and found no other low minimum by pushing the atoms around this vacancy."]}, "run_times": {"this_property": ["The learned potential PET-OMat, relaxations of a supercell with a vacancy (63 atoms, 1 defect position): 23 s on 16 vCPUs (Intel Xeon).", "r²SCAN+rVV10 relaxation in a fixed cell, 3 runs (4 k-points, 4 steps): from 12 s (64 atoms) to 22 s (63 atoms, spin-polarised) on 16 vCPUs (AMD EPYC), summing to 48 s.", "r²SCAN+rVV10 single point, 4 runs (63 atoms, spin-polarised): from 16 s (4 k-points) to 52 s (2×2×2 k-mesh) on 16 vCPUs, summing to 2.4 min.", "r²SCAN+rVV10 single point, 2 runs (16 atoms): 12 s (16 k-points) and 18 s (32 k-points) on 4 vCPUs (Intel Xeon).", "Together these used 59 vCPU-minutes.", "Its runs, timed or not, include those on the perfect crystal, but not any shared ones behind its element's energy."]}}